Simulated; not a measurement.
{"formula": "BeI2", "space_group": "I4_1/acd", "property": "relaxed structure and ground state", "method": {"name": "PBE0", "program": "dft", "in_general": "The crystal is relaxed with density functional theory in a plane-wave PAW code, using PBE0, a hybrid functional with a quarter of exact exchange, with spin. DFT starts from a learned potential's guess (PET-MAD or PET-OMat) where that lies near the starting structure, and from the starting structure too where the guess goes far. A few collinear magnetic orders are tried wherever a moment survives, and the relaxation keeps the starting symmetry unless such an order lowers it. All this is at 0 K, for perfectly ordered crystals, without zero-point energy, spin–orbit coupling, a Hubbard U or long-range dispersion forces. Here r²SCAN relaxes each crystal first and searches its magnetic orders. PBE0 then relaxes it again on a coarser k-mesh, and its energy is corrected to the usual mesh by the change that r²SCAN shows between the two. In HSE06, where we tested it, that leaves an error of about 2 meV per atom in an insulator, and up to 20 in a metal. Where both functionals give a crystal no moments and a gap of over 0.15 eV, and r²SCAN shows that the coarser mesh displaces its structure, that is corrected in the same way.", "caveats": ["Spin–orbit coupling, which is left out, may narrow this gap. In our tests on 207 iodides, pooled over methods from PBE and r²SCAN to hybrids and G₀W₀, it took 0.2 eV off the gap in the median, and up to 0.5."]}, "structure": {"origin_choice": 2, "cell": {"a": 13.077, "c": 21.115}, "sites": [["Be", "32g", 0.0765, 0.1261, 0.3113], ["I", "16d", 0, 0.25, 0.0088], ["I", "16e", 0.1709, 0, 0.25], ["I", "32g", 0.0474, 0.0398, 0.8755]], "relaxed_in": "PBE0", "starting_structure": "a measured one from the Crystallography Open Database", "before_relaxation": {"space_group": "I4_1/acd", "origin_choice": 2, "cell": {"a": 12.19, "c": 21.325}, "sites": [["Be", "32g", 0.094, 0.127, 0.3118], ["I", "16d", 0, 0.25, 0.0073], ["I", "16e", 0.2057, 0, 0.25], ["I", "32g", 0.0277, 0.0202, 0.8757]]}}, "values": {"volume_Å3_per_atom": 37.62, "density_g_per_cm3": 3.87, "formation_energy_eV_per_atom": -0.691, "band_gap_eV": 5.94, "least_direct_gap_eV": 5.94, "magnetic_order": "none"}, "measured": ["Measured at an unlisted temperature: a = 12.190 Å and c = 21.325 Å (Zhurnal Neorganicheskoi Khimii 45, 1619, 2000; COD 1526855). The relaxed volume is 13.9% larger. In the measured cell, the relaxed fractional coordinates put the farthest atom 0.42 Å from its measured place."], "notes_on_the_results": {"notes": ["Relaxed BeI₂: space group I4_1/acd, 48 atoms in the primitive cell, 37.62 Å³ per atom, 3.87 g/cm³", "Neighbours: Be has 4 I at 2.40 to 2.43 Å [BeI₄ tetrahedron, angles 102 to 113°]. I1 has 2 Be at 2.41 Å (104° apart). I2 has 2 Be at 2.43 Å (119° apart). I3 has 2 Be at 2.40 and 2.42 Å (105° apart). The shortest Be–Be distance is 3.81 Å.", "Formation energy: −0.691 eV per atom, from hcp Be (space group P6_3/mmc) and solid I₂ (space group Cmce).", "Magnetism: no moments.", "r²SCAN had relaxed the crystal to 35.68 Å³ per atom.", "Band gap (PBE0): 5.94 eV, direct, at a point near k = (0, 0, 0.27). Spin–orbit coupling, which is left out, may narrow this gap. In our tests on 207 iodides, pooled over methods from PBE and r²SCAN to hybrids and G₀W₀, it took 0.2 eV off the gap in the median, and up to 0.5. On this structure r²SCAN's gap is 4.73 eV, and direct. Here k is in the reciprocal axes of the conventional cell."]}, "run_times": {"this_calculation": ["The learned potential PET-MAD, first guess at the structure, which DFT may not use (48 atoms): 15 s on 4 vCPUs (AMD EPYC).", "r²SCAN single point, 2 runs (48 atoms): 18 s (3×3×3 k-mesh) and 21 s (2×2×2 k-mesh, spin-polarised) on 16 vCPUs (AMD EPYC).", "r²SCAN single point (48 atoms, 4 k-points): 70 s on 4 vCPUs (Intel Xeon).", "r²SCAN relaxation, 3 runs (48 atoms): from 14 s (2×2×2 k-mesh, 2 steps) to 26 s (2×2×2 k-mesh, 5 steps) on 16 vCPUs (AMD EPYC), summing to 61 s.", "PBE0 relaxation (48 atoms, 4 k-points, 5 steps): 1.9 min on 32 vCPUs (AMD EPYC).", "r²SCAN single point with band energies, 3 runs (48 atoms, 2×2×2 k-mesh): from 20 s (bands at 5 k-points) to 31 s (bands at 6 k-points) on 16 vCPUs (AMD EPYC), summing to 79 s.", "PBE0 single point with band energies (48 atoms, 4 k-points, bands at 2 k-points): 58 s on 32 vCPUs (AMD EPYC).", "Together these used 2.4 vCPU-hours."]}}